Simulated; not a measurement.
{"formula": "RhS2", "space_group": "Pa-3", "property": "plasma frequency and Fermi velocity", "method": {"name": "r²SCAN", "program": "The DFT code and BoltzTraP2 26.3.1", "known_error": "In our tests on 28 metals, its plasma frequencies missed the measured ones by 13% in the median and were mostly too high, most of all in the magnets Fe and FeSn, at 1.7 and 2.6 times the measured."}, "notes": ["BoltzTraP2 interpolated the bands from 4649 irreducible k-points. The sums over the Fermi surface are at 300 K, without spin–orbit coupling, averaged over magnetic domains. The plasma frequency is Drude's, unscreened. All electrons are taken to have one mean free path λ, which isn't calculated. Correlations that make electrons heavier are left out.", "These are the figures of the magnetic order that is given, and can change much with that order.", "The remaining notes are on the crystal's structure and ground state.", "A real form can lie above another if it is made at high pressure or temperature. DFT can also misrank two forms, as r²SCAN puts rutile above anatase, and hcp Co above bcc."], "caution": "The crystal's structure or ground state is in some doubt; see the notes after the results.", "structure": {"cell": {"a": 5.739}, "sites": [["Rh", "4a", 0, 0, 0], ["S", "8c", 0.3926, 0.3926, 0.3926]], "relaxed_in": "r²SCAN", "starting_structure": "a calculated one from the Materials Project"}, "values": {"plasma_frequency_eV": 2.06, "rms_fermi_velocity_1e5_m_per_s": 2.19, "resistivity_times_mean_free_path_1e-16_ohm_m2": 28.7}, "ground_state": {"method": "r²SCAN", "program": "dft", "energy_above_hull_meV_per_atom": 91, "magnetic_order": "antiferromagnetic", "kind_of_order_is_decided_in_this_method": false}, "notes_on_the_results": {"notes": ["The remaining notes are on the crystal's structure and ground state.", "The crystal lies 91 meV per atom above another structure of this formula, one built by analogy with a form of IrS₂, in space group Pnma.", "The magnetic order is undecided, since the lowest states are too close to rank with confidence. DFT often gives a metal weak moments that the real one lacks, so this one's may not be real.", "In its magnetic order, a distortion strains the crystal by up to 0.3%, which is averaged out in the structure that is given.", "The ground state leaves out spin–orbit coupling, which is strong on Rh, and can change or remove the moments, and with them the order and any gap."]}, "run_times": {"this_property": ["r²SCAN single point with band energies, 24 runs (24 atoms, 216 k-points, spin-polarised): from 45 s (bands at 48 k-points) to 3.9 min (bands at 465 k-points) on 16 vCPUs, summing to 67 min.", "BoltzTraP2, band interpolation and Boltzmann transport, 5 runs (24 atoms, 24 bands): from 5 s (48 irreducible k-points) to 24 s (1,728 irreducible k-points) on 4 vCPUs (AMD EPYC), summing to 47 s.", "BoltzTraP2, band interpolation and Boltzmann transport (24 atoms, 24 bands, 4,649 irreducible k-points): 75 s on 32 vCPUs (AMD EPYC).", "Together these used 19 vCPU-hours."]}}